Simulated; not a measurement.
{"property": "XPS core-level shifts at a defect", "host": "bixbyite In₂O₃", "formula": "In2O3", "space_group": "Ia-3", "defect": "Mo on a site of In next to an interstitial O", "symbol": "Mo_In–O_i(+1)", "charge": 1, "series": ["Core-level shifts of Mo in bixbyite In₂O₃", "Core-level shifts of the host's atoms around a guest on a site of In next to an interstitial O in bixbyite In₂O₃"], "method": "Every value is calculated by DFT, and not measured, in the plane-wave PAW program VASP 6.6.1. The cell has 160 sites, on a lattice from r²SCAN in our DFT code, with one mean-value k-point, a cutoff of 410 eV and the PAW files In_d, Mo_sv and O. The start is the lowest state of this charge in an earlier search of many sites, shapes and spins, in r²SCAN and HSE06. Its relaxation is in the meta-GGA r²SCAN, as a closed shell. That state's bonds, charges and core levels are used to choose at most three atoms, within 5.5 Å of the defect. On that structure, r²SCAN, the screened hybrid HSE06 and the GGA PBEsol give each one's binding energy as the difference of two total energies (ΔSCF), without and with a whole core hole. Its electron leaves the cell, the valence electrons relax, and the atoms and the other core electrons are held. The hole has no spin, and there is no spin–orbit coupling. Such an energy holds a constant of the PAW file, so only its shift is given, from a reference in the same supercell. Our own code aligns each cell with the perfect one by its far atoms' core levels, and takes out the potential of a charged defect's images, as Kumagai and Oba's point charges (Phys. Rev. B 89, 195205) in the crystal's calculated static permittivity. Bader charges are from critic2, with the smooth valence density summed in the whole density's basins, so they can differ from all-electron ones. The warm-ups start from neutral atoms' density, which in a charged cell draws a harmless warning from VASP's mixer (BRMIX).", "definitions": "A positive shift is to a higher binding energy. It's that between two peaks of one sample, with one Fermi level, in the limit of few defects. A defect that moves the Fermi level also moves all the peaks together, which isn't counted. A charged defect's own potential is counted, with no screening by free carriers or by a nearby defect of the other sign. The initial-state part is from the Kohn–Sham core level in the ground state, and the screening part is the rest, which is negative where the electrons screen the hole better than at the reference. The final state is the one that an SCF with a closed shell reached, and there are no satellites, widths or intensities. Few atoms lie beside a dilute defect, so a shift doesn't show that its peak could be seen. A small v is a vacancy.", "lab_check": "This method missed its lab check, whose mark was a mean miss of 25%. On 36 shifts of a host's atom with one or two known bonds changed, r²SCAN's mean miss was 0.63 eV, or 56% of the measured shifts' mean size (59% in HSE06 and 52% in PBEsol). Of the 34 that were measured at 0.3 eV or more, it gave 33 the right sign and 1 almost no shift, but it gave the smaller shift of Si–H in silicon the wrong sign. All are lines of O, C, Si, Ge or As, so no metal's line was checked, and none was measured at a lone defect in a bulk crystal. They are of the same bond at a surface, at an interface or in a film, where its strain, screening and charge differ. Our shift was too large in 13 of the 14 where our defect was charged (mostly O–H), and too small in 15 of the 22 where it was neutral. On 6 shifts between two forms of a guest, mostly in heavily doped or implanted samples, r²SCAN's mean miss was 2.55 eV (89%), with every sign right. Most of that miss is from two shifts in SiO₂ between forms of opposite charge, which it made about 2.5 times too large.", "known_error": "In our tests in r²SCAN, a cell about twice as large moved 35 shifts at 16 charged defects by a mean 0.02 eV (1.5% of their mean size) and at most 0.08, and 12 shifts at 6 neutral ones by a mean 0.04 eV (6%) and at most 0.15, at a deep defect in silicon. A cutoff of 600 eV with harder PAW files for the light elements moved 20 shifts by a mean 0.01 eV (0.7%). Like atoms' core levels in the perfect cells differ by up to 0.04 eV, and mostly by under 0.01, so a shift of under 0.1 eV means little. Searching 61 defects again, with three times the random moves, found a lower state at 7 of their 183 stable charges (4%).", "notes": ["In our test on one pair of gas molecules, the frozen core of this PAW file for Mo made the Mo 3d shift 7% larger than all-electron ΔSCF's in PySCF."], "lines": [{"line": "Mo 3d", "atom": "Mo2", "which": "the defect's own Mo", "neighbours_in_r²SCAN": "7 O at 1.80 to 2.41 Å", "Bader_charge_in_r²SCAN_e": 2.78, "against": "the line of Mo_In(+3) in the same crystal", "note": "With the hole in the reference the lowest empty level lies only 0.15 eV in r²SCAN and 0.17 eV in PBEsol above the highest filled one, at this k-point, and the far atoms feel only part of the charge that they do of a hole in the perfect crystal (71% in r²SCAN and 72% in PBEsol). So some charge may have fallen towards that hole, or another final state may lie close by, and this shift is less sure.", "shift_eV": {"r²SCAN": -0.82, "HSE06": -0.89, "PBEsol": -0.76}, "agreement_between_methods": "The three methods agree on the sign. They span 0.13 eV, or 16% of their mean size.", "parts_in_r²SCAN_eV": {"initial_state": -0.79, "screening": -0.03}, "alignment_and_images_included_in_r²SCAN_eV": -0.53, "reference_sites_in_r²SCAN": [{"neighbours": "6 O at 1.85 to 2.17 Å", "Bader_charge_e": 2.78}]}, {"line": "O 1s", "atom": "O1", "which": "part of the defect itself, on no site of O's own or sharing one", "neighbours_in_r²SCAN": "1 Mo at 1.80 Å, 2 In at 2.22 to 2.35 Å and 1 O at 2.32 Å", "Bader_charge_in_r²SCAN_e": -1.01, "against": "the line of O in the perfect crystal", "shift_eV": {"r²SCAN": 0.51, "HSE06": 0.61, "PBEsol": 0.46}, "agreement_between_methods": "The three methods agree on the sign. They span 0.15 eV, or 28% of their mean size.", "parts_in_r²SCAN_eV": {"initial_state": 0.89, "screening": -0.38}, "alignment_and_images_included_in_r²SCAN_eV": 0.32, "reference_sites_in_r²SCAN": [{"neighbours": "4 In at 2.13 to 2.23 Å", "Bader_charge_e": -1.29}]}, {"line": "O 1s", "atom": "O4", "which": "of the O at and around the defect, the one with the largest initial-state shift, which is on or near a site of its own, 1.9 Å from the nearest part of the defect", "neighbours_in_r²SCAN": "1 Mo at 1.92 Å and 3 In at 2.27 to 2.38 Å", "Bader_charge_in_r²SCAN_e": -1.19, "against": "the line of O in the perfect crystal", "shift_eV": {"r²SCAN": 0.88, "HSE06": 0.94, "PBEsol": 0.8}, "agreement_between_methods": "The three methods agree on the sign. They span 0.14 eV, or 16% of their mean size.", "parts_in_r²SCAN_eV": {"initial_state": 1.11, "screening": -0.23}, "alignment_and_images_included_in_r²SCAN_eV": 0.31, "reference_sites_in_r²SCAN": [{"neighbours": "4 In at 2.13 to 2.23 Å", "Bader_charge_e": -1.29}]}], "structure_in_r²SCAN": {"shape": "One O lies between the sites, with 1 Mo at 1.80 Å, 2 In at 2.22 to 2.35 Å and 6 O at 2.32 to 2.86 Å. One Mo lies 0.30 Å from a 6-fold site of In, with 7 O at 1.80 to 2.41 Å. Those two atoms are 1.80 Å apart. Of the host's other atoms, these have drawn apart: O–In from 2.21 to 3.11 Å. The site of In that holds Mo is of kind 2 of 2, which has 6 O at 2.13 to 2.23 Å in the perfect crystal.", "largest_force_eV_per_Å": 0.03, "triplet_above_the_closed_shell_at_this_structure_and_k_point_eV": 1.91, "nearest_and_most_shifted_atoms": {"columns": "atom, x, y and z (Å from the defect's middle), Bader charge (e), and initial-state shift (eV; In 3d, Mo 3d and O 1s) from its own site in the perfect crystal, or for one of the defect's own atoms from its reference", "rows": ["O1 0.519 0.682 -0.266 -1.01 +0.89", "Mo2 -0.519 -0.682 0.266 +2.78 -0.79", "O3 0.474 -0.493 1.822 -1.10 +0.72", "O4 0.758 -1.854 -0.568 -1.19 +1.11", "O5 -1.589 0.357 -1.186 -1.20 +0.55", "O6 -1.849 0.445 1.434 -1.25 +0.72", "O7 -1.782 -2.106 -0.691 -1.23 +0.74", "In8 2.252 1.758 0.618 +1.95 +0.29", "In9 -0.282 1.977 -2.062 +1.97 +0.35", "O10 -1.454 -2.213 1.883 -1.24 +0.17", "O11 1.318 2.985 -0.826 -1.26 -0.02", "O12 3.215 0.553 -0.846 -1.27 +0.36", "O13 0.756 0.444 -3.108 -1.27 +0.34", "In14 2.211 -0.850 -2.161 +1.94 +0.59", "O15 0.788 2.724 1.927 -1.27 +0.52", "O16 -1.533 3.161 -0.701 -1.28 +0.38", "In17 -0.373 -3.099 -2.150 +1.93 +0.58", "O18 3.460 0.471 1.930 -1.28 +0.57"]}, "references": {"Mo_In(+3)": "One Mo lies on a 6-fold site of In, with 6 O at 1.85 to 2.17 Å. The site of In that holds Mo is of kind 2 of 2, which has 6 O at 2.13 to 2.23 Å in the perfect crystal."}, "primitive_cell_Å": ["5.0785 5.0785 5.0785", "5.0785 -5.0785 -5.0785", "-5.0785 5.0785 -5.0785"], "supercell_matrix": [[-1, 1, 0], [-1, -1, -2], [-1, -2, -1]], "nearest_image_Å": 14.4}, "run_times": ["r²SCAN relaxation in VASP, with core levels and a triplet's single point, 2 runs (160 to 161 atoms): 1,248 to 2,605 s each on 16 vCPUs (AMD EPYC).", "r²SCAN relaxation of the perfect cell in VASP, with core levels and Bader charges (160 atoms): 545 s on 16 vCPUs (AMD EPYC).", "r²SCAN single point in VASP, and its Bader charges in critic2, 3 runs (160 to 161 atoms): 690 to 965 s each on 16 vCPUs (AMD EPYC).", "r²SCAN single points without a core hole and with each, in VASP, from a semilocal warm-up, 3 runs (160 to 161 atoms): 1,409 to 3,317 s each on 16 vCPUs (AMD EPYC, Intel Xeon).", "HSE06 single point without a core hole, in VASP, from a semilocal warm-up, 3 runs (160 to 161 atoms): 1,614 to 2,009 s each on 16 vCPUs (AMD EPYC, Intel Xeon).", "HSE06 single point with a core hole, in VASP, from a semilocal warm-up, 5 runs (160 to 161 atoms): 1,591 to 4,288 s each on 16 vCPUs (AMD EPYC).", "PBEsol single points without a core hole and with each, in VASP, from a semilocal warm-up, 3 runs (160 to 161 atoms): 446 to 713 s each on 16 vCPUs (AMD EPYC).", "PBEsol single point without a core hole, in VASP, from a semilocal warm-up (160 atoms): 215 s on 16 vCPUs (AMD EPYC)."]}